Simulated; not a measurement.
{"step": "Al(EtCp)(CH3)2* → Al(CH3)2* + (EtCp)*", "abbreviations": {"EtCp": "ethylcyclopentadienyl, C7H9"}, "face": "NiAl(110)", "about": "Part of a network of reactions for the thermal atomic layer deposition of NiAl on itself. The slab was cut from the crystal at rev-vdW-DF2's lattice (a = 2.881 Å), and is 6.2 Å thick, with its lowest 50% of atoms held and Al and Ni outermost. In rev-vdW-DF2 it had the lowest surface energy of 8 endings of 5 low-index faces that aren't polar, each in its smallest cell, at chemical potentials midway between those of the film's equilibria with its two neighbouring solids. In rev-vdW-DF2's tests of this slab with Cl, CO and an adatom, a finer k-mesh than the energies' moved an energy of adsorption by up to 0.02 eV (1.2%), a wider cell (where the site was the same) by 0.01 eV (1.1%), and more held layers by 0.04 eV (2.9%), where the percentages are of those energies' mean size.", "method": "Plane-wave PAW DFT in our DFT code. rev-vdW-DF2 made the structures and vibrations, from starts that learned potentials proposed, and r²SCAN+rVV10, optB88-vdW and RPBE are single points on those structures. optB88-vdW is close kin to rev-vdW-DF2, so their agreement shows little, and RPBE has no dispersion, so it binds large fragments too weakly. A star marks what is adsorbed. Each fragment is alone in its cell on a clean face, where a film that grows is crowded and rough. Energies are electronic, with no zero-point energy unless they say so. The slab is Al56Ni56, with its lowest 56 atoms held, in a cell of 1.64 nm² by 25 Å, with a dipole correction. Its k-mesh is 2×2 shifted for structures and 3×3 for energies, which are extrapolated from a Gaussian smearing of 0.2 eV. Each energy had a search for lower electronic states. rev-vdW-DF2's also tested for a magnet, and the other methods have spin only where it found one. Wavenumbers are with the slab held still, so by the reduced mass the stretch of a bond to one of its atoms is too low, by up to about half where that atom is much the lighter. Reactants and products are each at their lowest found, and apart, from runs that aren't among those timed here. Free molecules and solids were relaxed in rev-vdW-DF2 too, in cells and meshes of their own, and each method has one cutoff for them and the slab. Atoms count as bonded within 1.22 times the sum of their covalent radii plus 0.1 Å, and hollows of different stacking aren't told apart.", "search": "The learned potential PET-MAD began 32 scans, and refined the lowest, which it also tried at 24 other places. Another learned potential climbed from 32 copies of the lowest tops. DFT tried 3 of the lowest paths, and a lower one may exist. Moves between sites and conformers are taken to be faster than the step. One calculator jumped between all these structures, which is the likely cause of any warning on its trajectory's energy.", "known_errors": ["Against 15 barriers of small molecules on Ru, Rh, Ir and NiAl, derived from measurements (three are those of functionals that match molecular beams, one of them RPBE), the mean absolute error was 0.41 eV (46% of the mean size) in rev-vdW-DF2, 0.50 (55%) in r²SCAN+rVV10, 0.35 (39%) in optB88-vdW and 0.16 (18%) in RPBE. On average rev-vdW-DF2 put the 7 from the gas 0.56 eV (77%) too low, the 5 splittings on the surface 0.29 eV (31%) too low and the 3 recombinations 0.28 eV (22%) too high. In rev-vdW-DF2, 29 differences between them of over 0.2 eV (0.87 on average) were 58% off, and 86% had the right sign. So rev-vdW-DF2 missed our pass mark (0.2 eV and 25%, with differences under 50% off and 85% right in sign). RPBE met it. Trends between faces are barely tested. No measured case had a halogen, a precursor or a large ligand, or was on Mo or a silicide.", "In all 26 whole reactions that were checked against tabulated enthalpies (of metal halides, carbonyls and RuO₄), all four methods put the way from the gaseous precursor to the film too far uphill, by a mean 1.6 to 1.9 eV a molecule (47% to 57% of the mean size). Their spread doesn't show this error, and how it's shared among the steps is unknown.", "A random 162 steps were searched again on PET-MAD alone, about three times as hard and from another seed. In rev-vdW-DF2 its top was over 0.1 eV lower (about 14% of a typical barrier) in 24, and that much higher in 11. Only 10 of the lower ones were converged saddles that lead to the products, and those were at most 0.5 eV lower.", "As a test of the program alone, VASP made r²SCAN+rVV10 single points on the same structures for 1099 steps of smaller fragments without spin. Its barriers differed from our DFT code's by a mean 0.004 eV (0.6% of their mean size), and by at most 0.03."], "outcome": "In DFT a rough band between a minimum of the reactants and one of the products showed no saddle above both, so the top is the highest minimum on it.", "top_above_the_reactants_eV": {"rev-vdW-DF2": 0.0, "r²SCAN+rVV10": 0.0, "optB88-vdW": 0.0, "RPBE": -0.01, "range": "0.01 eV, of values near zero (0.00 eV without RPBE)"}, "top_above_the_free_molecule_eV": {"rev-vdW-DF2": -1.24, "r²SCAN+rVV10": -1.6, "optB88-vdW": -1.11, "RPBE": 0.81, "range": "2.41 eV, 203% of their mean size (0.49 eV without RPBE)", "signs": "differ, but only by RPBE's"}, "reaction_energy_eV": {"rev-vdW-DF2": -0.31, "r²SCAN+rVV10": -0.3, "optB88-vdW": -0.31, "RPBE": -0.65, "range": "0.35 eV, 89% of their mean size (0.01 eV without RPBE)", "signs": "agree"}, "rates": {"about": "By transition-state theory, at kT/h over the highest in free energy of the top and the two sides, with no tunnelling, diffusion or count of equivalent paths. Where two fragments meet, a constant is per site, and is to be multiplied by both coverages. The adsorbate's atoms vibrate harmonically on a rigid slab, with imaginary modes and those under 50 cm⁻¹ raised to that, which understates the entropy of what is loosely bound.", "°C": [200, 300, 400], "forward": "In every method its free energy only falls, so it's at the theory's ceiling of kT/h, about 1e13 per s.", "backward": {"rev-vdW-DF2_zero_point_change_to_the_top_eV": 0.01, "rev-vdW-DF2_prefactor_over_the_top_at_300_°C_per_s": "4.2e+11", "log10_rate_constant_per_s": {"rev-vdW-DF2": [8.1, 8.8, 9.2], "r²SCAN+rVV10": [8.2, 8.8, 9.3], "optB88-vdW": [8.1, 8.8, 9.2], "RPBE": [4.5, 5.8, 6.7], "range": [3.7, 3.0, 2.6], "range_without_RPBE": [0.1, 0.0, 0.1]}}, "from_the_gas": {"about": "Of an ideal gas that is trapped at every collision, and then either leaves or takes this step, on 15 sites a nm².", "collisions_per_site_and_s_at_10_Pa": [6600.0, 6000.0, 5500.0], "log10_chance_per_collision": {"rev-vdW-DF2": [0.0, 0.0, 0.0], "r²SCAN+rVV10": [0.0, 0.0, 0.0], "optB88-vdW": [0.0, 0.0, 0.0], "RPBE": [-15.6, -13.9, -12.7], "range": [15.6, 13.9, 12.7], "range_without_RPBE": [0.0, 0.0, 0.0]}}}, "in_rev-vdW-DF2": {"apart": {"Al(EtCp)(CH3)2*": "Al to 2 Al and 2 Ni; C to 1 Ni (×2); C to 1 Al; C to 1 Al and 1 Ni (×2)", "Al(CH3)2*": "Al to 2 Al and 2 Ni", "(EtCp)*": "C to 1 Al; C to 1 Ni (×2); C to 1 Al and 1 Ni (×2)"}, "along_the_path": {"before": {"eV_against_the_top_on_the_structures_mesh": 0.0, "parting_Al1–C18_Å": 2.47, "bonded": "Al to 2 Al and 2 Ni; C to 1 Ni (×2); C to 1 Al; C to 1 Al and 1 Ni (×2)"}, "top": {"eV_against_the_top_on_the_structures_mesh": 0.0, "parting_Al1–C18_Å": 2.47, "bonded": "Al to 2 Al and 2 Ni; C to 1 Ni (×2); C to 1 Al; C to 1 Al and 1 Ni (×2)"}, "after": {"eV_against_the_top_on_the_structures_mesh": -0.2, "parting_Al1–C18_Å": 4.11, "bonded": "Al to 2 Al and 2 Ni; C to 1 Ni (×3); C to 1 Al; C to 1 Al and 1 Ni"}}, "at_the_top": {"bonds_to_the_slab_Å": {"Al1–Ni(s)": [2.49, 2.88], "Al1–Al(s)": [2.77, 3.09], "C17–Ni(s)": [2.17], "C18–Al(s)": [2.16], "C20–Ni(s)": [2.08], "C22–Ni(s)": [2.16], "C22–Al(s)": [2.43], "C24–Ni(s)": [2.15], "C24–Al(s)": [2.53]}, "own_bonds_Å": {"Al1–C2": 1.99, "Al1–C6": 1.99, "C10–C14": 1.52, "C14–C17": 1.52, "Al1–C18": 2.47, "C17–C18": 1.5, "C18–C20": 1.49, "C20–C22": 1.44, "C17–C24": 1.43, "C22–C24": 1.49}, "bader_charge_e": -0.6, "bader_charges_e": {"Al1": 2.02, "C2": -0.67, "C6": -0.7, "C10": 0.01, "C14": 0.06, "C17": -0.11, "C18": -0.61, "C20": -0.15, "C22": -0.28, "C24": -0.23}, "work_function_eV": {"clean": 4.87, "with_it": 4.34}, "d_band_centre_of_the_bonded_atoms_when_clean_eV": -1.54, "largest_move_of_a_slab_atom_Å": 0.26, "wavenumbers_cm-1": "38 73 87 93 105 112 127 133 139 158 159 178 178 212 223 238 263 298 341 435 536 547 549 567 607 610 625 645 709 733 744 781 801 827 886 930 942 954 978 1031 1035 1055 1101 1160 1166 1171 1185 1243 1265 1303 1321 1355 1361 1382 1388 1394 1405 1421 1431 1441 2872 2886 2893 2898 2903 2905 2969 2976 2976 3000 3010 3011 3050 3067 3084", "structure_Å": "Al1 0.00 0.00 2.05; C2 -1.31 -0.97 3.19; H3 -1.62 -1.96 2.82; H4 -2.23 -0.37 3.27; H5 -0.91 -1.09 4.22; C6 0.92 1.41 3.11; H7 1.14 1.02 4.12; H8 0.22 2.26 3.24; H9 1.85 1.82 2.69; C10 5.38 -0.98 3.16; H11 5.76 -0.20 3.83; H12 5.96 -0.93 2.23; H13 5.58 -1.95 3.64; C14 3.89 -0.77 2.91; H15 3.72 0.25 2.51; H16 3.36 -0.77 3.88; C17 3.18 -1.81 2.06; C18 1.68 -1.81 2.10; H19 1.32 -1.38 3.05; C20 1.26 -3.23 1.93; H21 0.34 -3.60 2.39; C22 2.43 -4.06 1.84; H23 2.47 -5.06 2.27; C24 3.62 -3.16 1.90; H25 4.56 -3.52 2.32; Al(s) -1.01 2.02 -0.05; Al(s) 1.37 -1.31 0.03; Ni(s) 1.34 1.18 -0.20; Ni(s) -0.95 -0.44 -0.21; Ni(s) 3.85 -2.14 0.02; Ni(s) 1.35 -3.93 -0.03; Al(s) 3.77 -4.71 -0.09"}}, "notes": ["Whatever has over nine atoms other than H is in a wider cell than the rest. Each energy is taken against its own cell's clean slab.", "In RPBE the reactant lies above the free molecule at this structure, so that method's rates here mean little.", "No barrier was sought between the gas and its adsorbed state."], "doubts": ["Some of these results are doubtful; see the notes after them."], "notes_on_the_results": {"doubts": ["Al(EtCp)(CH3)2* has a ring that lies on the slab, and holds its Al by only one carbon, so it's well on the way to splitting."]}, "run_times": ["a search for a fragment's poses with the learned potential PET-MAD (137 atoms): 1,351 s on 16 vCPUs (AMD EPYC).", "a search for a step's saddles with the learned potential PET-MAD (137 atoms): 1,143 s on 16 vCPUs (AMD EPYC).", "rev-vdW-DF2 search for a saddle and its ends in our DFT code, with the learned potential PET-MAD choosing the steps, 2 runs (137 atoms): 299 to 1,878 s each on 16 vCPUs (AMD EPYC).", "rev-vdW-DF2 relaxation of a slab in our DFT code (112 atoms): 39 s on 16 vCPUs (AMD EPYC).", "rev-vdW-DF2 single point on a slab in our DFT code, with a search for lower electronic states, 3 runs (112 to 137 atoms): 30 to 512 s each on 16 vCPUs (AMD EPYC, Intel Xeon).", "r²SCAN+rVV10 single point on a slab in our DFT code, with a search for lower electronic states, 2 runs (112 to 137 atoms): 181 to 372 s each on 16 vCPUs (AMD EPYC, Intel Xeon).", "optB88-vdW single point on a slab in our DFT code, with a search for lower electronic states, 2 runs (112 to 137 atoms): 49 to 125 s each on 16 vCPUs (AMD EPYC, Intel Xeon).", "RPBE single point on a slab in our DFT code, with a search for lower electronic states, 2 runs (112 to 137 atoms): 39 to 116 s each on 16 vCPUs (AMD EPYC, Intel Xeon).", "searches for saddles and their ends with a learned potential, and not DFT (137 atoms): 32 s on one shared H100.", "rev-vdW-DF2 force constants of an adsorbate by finite differences in our DFT code, 5 runs (137 atoms): 630 to 1,085 s each on 16 vCPUs (AMD EPYC, Intel Xeon)."]}